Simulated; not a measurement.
{"property": "adsorption energy", "adsorbate": "PhEt", "adsorbate_name": "ethylbenzene", "adsorbate_formula": "C8H10", "surface": "α-cristobalite SiO₂(101) with 4.9 single silanols per nm²", "series": ["Adsorption of substituted benzenes on α-cristobalite SiO₂(101) with 4.9 single silanols per nm², changing the substituent", "Adsorption of PhEt on the metals, nitrides and oxides that meet in selective deposition, changing the surface"], "definition": "The energy of the slab with one adsorbate, less those of the relaxed clean slab and the free adsorbate, so that a negative one means binding. It has no zero-point, thermal or spin–orbit term.", "method": "Plane-wave PAW DFT, with a dipole correction and Gaussian smearing of 0.01 eV, extrapolated to none. r²SCAN+rVV10 relaxed the slabs at a cutoff of 570 eV with the Γ point. rev-vdW-DF2, RPBE-D3, HSE06-D3 and ωB97M-V are self-consistent single points on those structures, at 510 eV (570 for ωB97M-V). D3 is the dftd3 library's, with zero damping for RPBE and Becke–Johnson damping for HSE06. The free adsorbate is in a box, at Γ, relaxed from a conformer that the learned potential OrbMol chose. The DFT code's cutoffs are the middle of a smooth edge, and its single points have its search for lower electronic states. The slab's runs have no spin, and that with the adsorbate was tested for a magnetic state.", "slab": "The slab was cut from the bulk crystal, with two sheets of tetrahedra. Its lowest layers are held at the bulk's places, and their cut bonds are capped with H. Its top was annealed with the learned potential PET-MAD-S 1.6, and r²SCAN+rVV10 then chose among several forms. Its cell has 64 O, 32 Si and 16 H, and one adsorbate on one side, which is 0.61 per nm².", "search": "The learned potential PET-MAD with D3 and another learned potential proposed poses from 240 starts and 52 further moves. DFT took a few steps in 10 trials, and went on to relax 4. The search was for the whole molecule, and didn't look for its reactions, whose products may lie much lower. Starts were put in contact, so a barrier may lie between the gas and a structure here.", "known_errors": "Against 14 measured energies of small molecules on hydroxylated silica, r²SCAN+rVV10 failed our check. It missed them by 0.51 eV on average (95% of their mean), mostly binding too strongly, and changes between like cases by 0.30 eV (326%). The other methods' errors in the energies were 83% in rev-vdW-DF2, 78% in RPBE-D3, 101% in HSE06-D3 and 93% in ωB97M-V. All but one of those cases set a powder against the best site of a small patch of glass, which has deep hollows and strained Si. They leave out additions across a Si–O bond, by a rule made after the first results. On quartz, the one crystal, r²SCAN+rVV10's error was 5%. In 76 adsorptions of molecules on silicon and, less often, its oxide and nitride, mostly weak ones, the mean differences from our values corrected to CCSD(T) were 8% (0.05 eV) for r²SCAN+rVV10, 10% for rev-vdW-DF2, 12% for ωB97M-V, 15% for RPBE-D3 and 17% for HSE06-D3. In 70 random cases, two searches that were at least as thorough as this one differed by over 0.05 eV in five (by up to 1.2 eV, or about 50%), and in a sixth only one of them found a minimum with the molecule whole. So a lower structure is missed in a few per cent or more. In 25 cases, 1.3 to 2 times the area moved the energy by 0.02 eV on average (1%), and 0.19 at most. In 27 cases on nine crystalline faces, a slab half as thick again moved it by 0.01 eV on average (1%) and 0.08 at most, but on rutile TiO₂(110) the thickness moved it by up to 0.3 eV (12%).", "adsorption_energy_eV": {"r²SCAN+rVV10": -0.69, "rev-vdW-DF2": -0.59, "RPBE-D3": -0.65, "HSE06-D3": -0.75, "ωB97M-V": -0.73}, "agreement": "The 5 functionals agree on the sign. They span 0.16 eV, or 23% of r²SCAN+rVV10's value.", "log10_of_the_desorption_rate_per_s": {"about": "Only an estimate, which takes the binding energy for the barrier. Its prefactor of 1e16 per second is assumed, and could be off by two or three powers of ten. Each 0.1 eV of error in the energy is about another, and r²SCAN+rVV10 mostly binds too strongly, so the true rate is probably higher, and may lie outside the range. A reaction may come first.", "150 °C": {"r²SCAN+rVV10": 8, "range_over_the_functionals": [7, 9]}, "300 °C": {"r²SCAN+rVV10": 10, "range_over_the_functionals": [9, 11]}}, "in_r²SCAN+rVV10": {"geometry": {"about": "A bond here is a distance within 0.4 Å of the sum of two covalent radii, or 0.3 Å with H.", "binding": "No atom of it is within bonding distance of the surface, and it has no ordinary hydrogen bond.", "pair_that_comes_nearest_to_a_bond_ang": {"adsorbate C to surface H": 2.24}, "height_of_its_lowest_C_over_the_outermost_O_ang": 1.4, "largest_move_in_the_slab_but_for_H_ang": {"O": 0.33}, "shortest_distance_to_its_periodic_images_ang": 6.53}, "parts_of_the_energy_eV": {"straining_the_slab": 0.11, "straining_the_adsorbate": 0.03, "joining_the_two_in_those_shapes": -0.83}, "rVV10's_term_within_the_whole_eV": -0.35, "bader_charges_e": {"net_on_the_adsorbate's_atoms": 0.05}, "dipole_of_the_free_adsorbate_debye": 0.44, "shift_of_the_vacuum_level_on_adsorption_eV": -0.26, "structure": {"about": "In Å, from the slab's nearest atom, with z along the outward normal.", "cell_ang": [[12.857, 0.0, 0.0], [-2.052, 12.692, 0.0], [0.0, 0.0, 32.0]], "adsorbate": ["C -2.81 0.59 1.23", "C -2.42 -0.79 1.78", "C -0.94 -1.05 1.74", "C -0.03 -0.17 2.35", "C 1.34 -0.40 2.30", "C 1.83 -1.51 1.63", "C 0.95 -2.40 1.03", "C -0.42 -2.17 1.08", "H -3.89 0.71 1.21", "H -2.40 1.39 1.85", "H -2.44 0.72 0.21", "H -2.78 -0.88 2.81", "H -2.93 -1.56 1.20", "H -0.41 0.71 2.87", "H 2.02 0.30 2.77", "H 2.90 -1.70 1.58", "H 1.33 -3.27 0.50", "H -1.10 -2.86 0.60"], "nearest_atoms_of_the_slab": ["H 0.00 0.00 0.00", "H 2.96 0.16 -0.09", "O -2.84 1.42 -2.32", "O -0.31 -4.08 -1.73", "O 3.92 -2.94 -0.66", "H -2.49 3.44 -0.40", "O 0.23 0.46 -0.82", "H 4.81 -2.72 -0.37", "O -4.00 -0.92 -1.72", "O -3.40 3.48 -0.73", "Si -2.98 -0.14 -2.70", "O 2.21 -3.91 -2.43", "O 3.75 0.68 -0.29", "O -1.91 -5.79 -0.39", "O 0.86 -1.72 -2.28", "Si 0.75 -3.29 -2.68", "O -1.51 -0.78 -2.52", "O -5.58 -2.65 -0.40", "Si -1.57 -5.09 -1.82", "H 0.16 2.79 -0.31", "Si -3.65 2.81 -2.19", "H -5.36 -3.59 -0.33", "O -2.89 -4.23 -2.18", "Si 3.76 -3.53 -2.16", "Si 0.02 -0.34 -2.23", "O -0.21 3.67 -0.42", "Si -5.28 -1.92 -1.82"]}}, "orbital_levels_from_the_vacuum_eV": {"about": "A thin slab's edges differ from a thick crystal's, and may be those of either face. An empty level within 1.2 eV of the vacuum is left out.", "r²SCAN+rVV10": {"clean_slab_over_the_whole_zone": {"highest_filled": -8.31, "lowest_empty": -1.59}, "free_adsorbate": {"highest_filled": -6.14}, "with_the_adsorbate_on_the_mesh": {"highest_filled": -6.63, "lowest_empty": -1.47, "shares_of_those_on_the_adsorbate": [0.94, 0.91]}}, "HSE06": {"clean_slab_over_the_whole_zone": {"highest_filled": -9.17, "lowest_empty": -1.4}, "free_adsorbate": {"highest_filled": -6.58}, "with_the_adsorbate_on_the_mesh": {"highest_filled": -7.05, "shares_of_those_on_the_adsorbate": [0.94]}}}, "runs_below": "They are those on the slab with its adsorbate, and any that ran out of memory. The references' had like inputs, and are left out with their warnings. The first steps were stopped after six on purpose, which the DFT code can call a failure.", "run_times": ["run in the DFT code that needed more memory, 3 runs: 31 to 214 s each on 8 vCPUs (AMD EPYC, Intel Xeon).", "relaxations with a learned potential, and not DFT (130 atoms): 61 s on one shared H100.", "search for poses with the learned potential PET-MAD-S 1.6.0 and D3 (130 atoms): 1,424 s on 16 vCPUs (Intel Xeon).", "r²SCAN+rVV10 first steps from several poses in the DFT code, 3 runs (130 atoms): 173 to 1,174 s each on 8 vCPUs (AMD EPYC, Intel Xeon).", "r²SCAN+rVV10 relaxation, 4 runs (130 atoms): 61 to 291 s each on 8 vCPUs (AMD EPYC).", "r²SCAN+rVV10 single point, 2 runs (130 atoms): 162 to 218 s each on 16 vCPUs (AMD EPYC).", "rev-vdW-DF2 and RPBE single points (130 atoms): 57 s on 8 vCPUs (AMD EPYC).", "HSE06 single point (130 atoms): 12 s on one H200.", "ωB97M-V single point (130 atoms): 19 s on one H200."]}